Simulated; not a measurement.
{"formula": "C32H26N2O12", "space_group": "P-1", "property": "spin–orbit splittings at the band edges", "method": {"name": "r²SCAN with spin–orbit coupling", "program": "dft", "known_error": "In our tests on 11 semiconductors with no atom heavier than tellurium, r²SCAN's split-off energies were typically 5% under the measured ones (in Carrier and Wei, arXiv:cond-mat/0403409), while its gaps are usually too narrow, and its spin splittings have had only one test against measurement (Sakano et al., arXiv:1205.3005)."}, "notes": ["The bands, and so the gap, were made self-consistent with spin–orbit coupling, with no atom moved.", "The crystal has an inversion, which with time reversal keeps every level twofold, so no band's spins are split.", "Coordinates of k are in the reciprocal axes of the conventional cell."], "caution": "The crystal's structure or ground state is in some doubt; see the notes after the results.", "structure": {"cell": {"a": 6.823, "b": 9.831, "c": 10.048, "alpha": 83.33, "beta": 81.92, "gamma": 77.41}, "sites": [["C", "2i", 0.0282, 0.194, 0.2334], ["C", "2i", 0.0319, 0.0184, 0.4315], ["C", "2i", 0.0441, 0.8463, 0.6267], ["C", "2i", 0.0499, 0.3382, 0.782], ["C", "2i", 0.1044, 0.2048, 0.845], ["C", "2i", 0.1235, 0.3698, 0.6484], ["C", "2i", 0.1687, 0.9186, 0.3561], ["C", "2i", 0.1792, 0.75, 0.5508], ["C", "2i", 0.2337, 0.9569, 0.2144], ["C", "2i", 0.2328, 0.0977, 0.7744], ["C", "2i", 0.2403, 0.7858, 0.4151], ["C", "2i", 0.2505, 0.2638, 0.5771], ["C", "2i", 0.3028, 0.1291, 0.6389], ["C", "2i", 0.3305, 0.2897, 0.4338], ["C", "2i", 0.4245, 0.4356, 0.9071], ["C", "2i", 0.4834, 0.3612, 0.04], ["H", "2i", 0.0506, 0.5809, 0.1621], ["H", "2i", 0.0475, 0.1822, 0.9496], ["H", "2i", 0.0794, 0.4736, 0.5991], ["H", "2i", 0.2363, 0.6466, 0.5975], ["H", "2i", 0.2842, 0.9519, 0.9347], ["H", "2i", 0.2647, 0.4877, 0.9171], ["H", "2i", 0.3435, 0.71, 0.3553], ["H", "2i", 0.3955, 0.8982, 0.7827], ["H", "2i", 0.3757, 0.4314, 0.2937], ["H", "2i", 0.4005, 0.0476, 0.5825], ["H", "2i", 0.3877, 0.2865, 0.0783], ["H", "2i", 0.3573, 0.6925, 0.9713], ["H", "2i", 0.4528, 0.3619, 0.8304], ["O", "2i", 0.0145, 0.6918, 0.8256], ["O", "2i", 0.1644, 0.0924, 0.1637], ["O", "2i", 0.3221, 0.4236, 0.3922], ["O", "2i", 0.3443, 0.8804, 0.1375], ["O", "2i", 0.3985, 0.1958, 0.3593], ["O", "2i", 0.4547, 0.4613, 0.1378], ["N", "2i", 0.2805, 0.963, 0.8334]], "relaxed_in": "r²SCAN+rVV10", "starting_structure": "a measured one from the Crystallography Open Database"}, "values": {"r²SCAN_gap_without_the_coupling_eV": 1.05, "r²SCAN_gap_with_the_coupling_eV": 1.05, "valence_top_at": "zone-boundary point k = (0, 0, 0.5)", "conduction_bottom_at": "zone-boundary point k = (0, 0, 0.5)", "valence_spin_splitting_meV": 0, "valence_spin_splitting_coefficient_α_eV_Å": 0, "conduction_spin_splitting_meV": 0, "conduction_spin_splitting_coefficient_α_eV_Å": 0}, "ground_state": {"method": "r²SCAN+rVV10", "program": "dft", "energy_above_hull_meV_per_atom": 208, "magnetic_order": "none"}, "notes_on_the_results": {"notes": ["Without the coupling, neither edge is a threefold level that lies clear of the other bands, so no split-off energy is given.", "The remaining notes are on the crystal's structure and ground state.", "Its volume ends 5% smaller than in the measured structure from which it began. The calculation leaves out thermal and zero-point expansion.", "In our tests on crystals of molecules, so narrow a gap in r²SCAN+rVV10 was typically 25 to 40% narrower than HSE06's, which may itself be too narrow."]}, "run_times": {"this_property": ["r²SCAN single point, 2 runs (72 atoms): 13 s (18 k-points) and 42 s (72 k-points) on 16 vCPUs (Intel Xeon).", "r²SCAN single point with band energies, 2 runs (72 atoms, 18 k-points): 16 s (bands at 14 k-points) and 50 s (bands at 80 k-points) on 16 vCPUs (Intel Xeon).", "r²SCAN+SOC single point with band energies (72 atoms, 18 k-points, with a search for the band edges over many further k-points): 33 s on 16 vCPUs (Intel Xeon).", "Together these used 41 vCPU-minutes."]}}